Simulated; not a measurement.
{"formula": "C6H16N2O10Te2V2", "space_group": "P-1", "property": "electric field gradients and quadrupole couplings", "method": {"name": "r²SCAN+rVV10", "program": "dft", "known_error": "In our tests on 74 crystals, 83 quadrupole couplings of various elements lay typically 10% from the measured ones, and within 25% four times in five, though small ones can be far off."}, "notes": ["The gradients are for atoms at rest. Vzz is the tensor's principal value of largest size. A coupling is the size of eQVzz/h, for the isotope's tabulated quadrupole moment Q (Stone, IAEA, INDC(NDS)-0833, 2021). A site's number counts its element's sites in the structure's order.", "Spin–orbit coupling is left out, which can move the gradients at and beside Te. In our tests it moved some heavy elements' by next to nothing, and Bi's in Bi₂Se₃ by over half.", "Our tests had no ²H, and no ¹⁴N in a molecule. Where water or a CH₃, NH₃ or NH₄ group turns, a measured coupling is an average, and can be far smaller.", "The remaining notes are on the crystal's structure and ground state.", "The gap in r²SCAN+rVV10 is typically 20 to 30% too narrow, by our tests."], "caution": "Some of these results are doubtful; see the notes after them.", "structure": {"cell": {"a": 6.69, "b": 6.973, "c": 8.59, "alpha": 70.92, "beta": 80.55, "gamma": 86.06}, "sites": [["N", "2i", 0.2131, 0.037, 0.4727], ["H", "2i", 0.0387, 0.2821, 0.3457], ["H", "2i", 0.1087, 0.9535, 0.2893], ["H", "2i", 0.1233, 0.3076, 0.5238], ["H", "2i", 0.2481, 0.6037, 0.3697], ["H", "2i", 0.2626, 0.9691, 0.5875], ["H", "2i", 0.3252, 0.6332, 0.5489], ["H", "2i", 0.3443, 0.0983, 0.3878], ["H", "2i", 0.4393, 0.7787, 0.3453], ["V", "2i", 0.1576, 0.2812, 0.935], ["C", "2i", 0.0616, 0.2033, 0.4742], ["C", "2i", 0.1368, 0.8769, 0.417], ["C", "2i", 0.2982, 0.7122, 0.4215], ["O", "2i", 0.0567, 0.7932, 0.9031], ["O", "2i", 0.067, 0.3748, 0.7625], ["O", "2i", 0.3083, 0.0722, 0.9384], ["O", "2i", 0.3054, 0.454, 0.9726], ["O", "2i", 0.4434, 0.8303, 0.7306], ["Te", "2i", 0.3345, 0.7586, 0.9498]], "relaxed_in": "r²SCAN+rVV10", "starting_structure": "a measured one from the Crystallography Open Database"}, "values": {"sites": {"N": {"Vzz_1e21_V_per_m2": -2.86, "asymmetry": 0.71, "isotope": "14N", "quadrupole_coupling_size_MHz": 1.42, "highest_NQR_line_MHz": 1.31}, "H1": {"Vzz_1e21_V_per_m2": 2.59, "asymmetry": 0.07, "isotope": "2H", "quadrupole_coupling_size_MHz": 0.179, "highest_NQR_line_MHz": 0.138}, "H2": {"Vzz_1e21_V_per_m2": 2.57, "asymmetry": 0.05, "isotope": "2H", "quadrupole_coupling_size_MHz": 0.178, "highest_NQR_line_MHz": 0.136}, "H3": {"Vzz_1e21_V_per_m2": 2.65, "asymmetry": 0.08, "isotope": "2H", "quadrupole_coupling_size_MHz": 0.183, "highest_NQR_line_MHz": 0.141}, "H4": {"Vzz_1e21_V_per_m2": 2.81, "asymmetry": 0.01, "isotope": "2H", "quadrupole_coupling_size_MHz": 0.194, "highest_NQR_line_MHz": 0.146}, "H5": {"Vzz_1e21_V_per_m2": 2.47, "asymmetry": 0.05, "isotope": "2H", "quadrupole_coupling_size_MHz": 0.171, "highest_NQR_line_MHz": 0.13}, "H6": {"Vzz_1e21_V_per_m2": 2.74, "asymmetry": 0.05, "isotope": "2H", "quadrupole_coupling_size_MHz": 0.189, "highest_NQR_line_MHz": 0.144}, "H7": {"Vzz_1e21_V_per_m2": 1.88, "asymmetry": 0.01, "isotope": "2H", "quadrupole_coupling_size_MHz": 0.13, "highest_NQR_line_MHz": 0.098}, "H8": {"Vzz_1e21_V_per_m2": 2.72, "asymmetry": 0.03, "isotope": "2H", "quadrupole_coupling_size_MHz": 0.188, "highest_NQR_line_MHz": 0.142}, "V": {"Vzz_1e21_V_per_m2": 2.93, "asymmetry": 1.0, "isotope": "51V", "quadrupole_coupling_size_MHz": 3.69, "highest_NQR_line_MHz": 0.706}, "C1": {"Vzz_1e21_V_per_m2": 3.71, "asymmetry": 0.37}, "C2": {"Vzz_1e21_V_per_m2": 3.51, "asymmetry": 0.29}, "C3": {"Vzz_1e21_V_per_m2": 1.23, "asymmetry": 0.16}, "O1": {"Vzz_1e21_V_per_m2": 8.37, "asymmetry": 0.41, "isotope": "17O", "quadrupole_coupling_size_MHz": 5.18, "highest_NQR_line_MHz": 1.51}, "O2": {"Vzz_1e21_V_per_m2": 2.39, "asymmetry": 0.42, "isotope": "17O", "quadrupole_coupling_size_MHz": 1.48, "highest_NQR_line_MHz": 0.429}, "O3": {"Vzz_1e21_V_per_m2": 5.59, "asymmetry": 0.57, "isotope": "17O", "quadrupole_coupling_size_MHz": 3.46, "highest_NQR_line_MHz": 0.982}, "O4": {"Vzz_1e21_V_per_m2": 6.12, "asymmetry": 0.3, "isotope": "17O", "quadrupole_coupling_size_MHz": 3.79, "highest_NQR_line_MHz": 1.12}, "O5": {"Vzz_1e21_V_per_m2": 12.1, "asymmetry": 0.29, "isotope": "17O", "quadrupole_coupling_size_MHz": 7.49, "highest_NQR_line_MHz": 2.21}, "Te": {"Vzz_1e21_V_per_m2": -58.9, "asymmetry": 0.34}}}, "ground_state": {"method": "r²SCAN+rVV10", "program": "dft", "energy_above_hull_meV_per_atom": 161, "magnetic_order": "none"}, "notes_on_the_results": {"notes": ["By Löwdin's projections, V's d orbitals hold 3.29 electrons, and dxy + dx²−y² − (dxz + dyz)/2 − dz² is +0.12, with z along the axis of Vzz. These counts move charge from anions to cations, so they compare only between sites with like neighbours, and to about 0.03 electron. A positive imbalance makes Vzz more positive, but uneven p orbitals, which aren't counted, often outweigh it.", "Where the asymmetry is near 1, Vzz's sign and axis say little."]}, "run_times": {"this_property": ["r²SCAN+rVV10 single point with electric field gradients (38 atoms, 120 k-points): 19 s on 16 vCPUs (AMD EPYC).", "r²SCAN+rVV10 single point (38 atoms, 120 k-points): 39 s on 16 vCPUs (AMD EPYC).", "Together these used 15 vCPU-minutes."]}}